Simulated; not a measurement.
{"material": "amorphous SiO₂/largely crystalline HfO₂ with an oxide layer of 50% B and 50% Dy", "family": "dipole layers between amorphous silica and largely crystalline hafnia", "design": {"dopant": "B", "codopant": "Dy", "share": 50}, "added_cations_1e14_per_cm2": {"B": 3.63, "Dy": 3.63}, "method": "Learned potentials made this structure. NEP89 quenched the two films, and PET-MAD relaxed them, and then, with every mass set to 25 u, melted the middle of the stack at 5000 K, held it at 3200 K for 4.5 ps, cooled it to 1400 K in 9 ps and then to 100 K, and relaxed it. r²SCAN in our DFT code at 500 eV (PAW, Γ point, dipole correction) then relaxed it for up to 12 steps, towards 0.12 eV/Å. Atoms tagged 0 stayed where the potentials put them, and those tagged 2 moved as one body. The undoped stacks' and crystalline oxides' values were calculated beforehand in our DFT code, with the same PAW files. A threshold shift is the vacuum step of a blank, which is the same stack with a layer of HfO₂, less this stack's. The learned potential is poor for open 4f shells, so it melted Y in place of Dy, and only the DFT relaxation tells the two apart. There Dy is trivalent, with its 4f electrons held in the core, so their levels are left out of the gap.", "check_against_measurements": "This method missed its check: for six elements, differences between mean shifts were 0.32 V off, where 0.25 was allowed and predicting no change gives 0.44. That supports a large change's direction, and not its size. The other quantities are unchecked. No measured shift was compared for B. Measured with Dy alone, in other stacks: about −0.25 V from a 1 nm cap, of which an unknown share reached the interface (Van Elshocht et al., Journal of Vacuum Science and Technology B 27, 209, 2009).", "limits": "There is no silicon channel, gate metal or fixed charge, and the layer was put at the interface by hand. The potentials have no explicit long-range electrostatics. PET-MAD's energies favour large dipoles more than r²SCAN's do, so it probably exaggerates differences between layers. The slab's free faces can set its gap. The melt's height is fixed by an assumed volume for each oxide, which the added thickness mostly repeats.", "note": "This is one small glass. Its step scatters from glass to glass by 0.6 to 1.2 V, depending on the layer, so only the mean of many is a prediction. A state's shares are as our DFT code divides it among the atoms, and another division would give other shares.", "caution": "Some of these results are doubtful; see the notes after them.", "zero_of_the_shifts": "The blank only adds HfO₂ to HfO₂, which should shift nothing, yet its vacuum step lies 0.26 ± 0.05 V from that of the stack with no layer, for an unknown cause. So the zero of these shifts is unsure by about that much, and those from the blank were mostly more negative than the measured ones.", "threshold_shift_of_all_cells_V": {"mean": -0.361, "standard_error": 0.077, "cells": 128, "mean_from_the_stack_with_no_layer": -0.097}, "r2SCAN": {"vacuum_step_hafnia_less_silica_eV": -0.714, "slab_gap_eV": 4.541, "highest_filled_state_shares": {"O": 0.95, "Si": 0.0, "Hf": 0.04, "Dy": 0.0, "B": 0.0}, "lowest_empty_state_shares": {"O": 0.4, "Si": 0.0, "Hf": 0.6, "Dy": 0.0, "B": 0.0}, "threshold_shift_V": -0.02, "largest_force_left_eV_per_angstrom": 0.108, "dopants": {"B": {"effective_coordination_number": 2.96, "oxygen_bond_angstrom": 1.365, "share_of_its_oxygens_on_Si": 0.36, "share_of_its_oxygens_on_Hf": 0.55}, "Dy": {"effective_coordination_number": 5.62, "oxygen_bond_angstrom": 2.301, "share_of_its_oxygens_on_Si": 0.47, "share_of_its_oxygens_on_Hf": 0.68}}, "Si_O_Si_bridges": 40, "oxygens_on_one_Si": 16, "O_O_bonds": 0}, "structure_from_the_learned_potentials": {"cell_angstrom": [10.5, 10.5, 29.0], "elements": "O O Si O O O O O O O Si O O O Si Si O O Si Si O O Si Si O O Si O Si Si O Si Si Si Si Si O Si Si O Si O Si O O O O O Si O O O O O O Si O O O O O O O Si O O Si O O O O O O Hf Hf Hf O O O Hf O O O O O Hf O O O Hf Hf Hf O O O Hf O O O O O Hf O O O O O O O Hf O O O O Hf O Hf O O Hf Hf O O O Hf O O O O O Hf O Hf Hf Hf Hf O Hf O O O Hf O Hf O O O Dy O O B B B Dy Dy O O B Dy O O O O O", "tags": "10100010110100101111011010000011100011111111101011110000100000100001011122112221211122111112122221211212212122121111121221112222222111121112222111111111111111111111", "positions_angstrom": [[8.475, 8.862, 10.099], [10.096, 2.97, 6.178], [1.304, 9.583, 11.256], [10.276, 7.886, 8.301], [8.275, 9.634, 7.658], [0.673, 5.413, 7.42], [7.968, 3.878, 10.55], [6.567, 9.819, 5.513], [1.267, 6.439, 9.859], [10.03, 1.616, 13.824], [7.968, 6.648, 6.527], [9.329, 5.606, 18.403], [10.433, 0.871, 7.722], [6.603, 4.826, 8.519], [9.018, 8.955, 11.602], [10.237, 1.318, 6.168], [4.746, 3.121, 13.339], [1.299, 1.739, 15.826], [10.033, 1.127, 12.297], [1.531, 5.155, 10.792], [8.426, 7.992, 5.671], [3.592, 2.132, 11.225], [5.01, 2.698, 11.812], [3.906, 7.888, 8.077], [4.575, 7.38, 12.219], [9.047, 0.356, 5.543], [1.273, 0.52, 8.554], [5.052, 3.951, 6.697], [8.095, 9.594, 6.045], [8.754, 8.41, 8.61], [8.376, 7.817, 12.497], [4.234, 8.59, 11.213], [3.103, 2.661, 9.787], [2.573, 0.771, 6.014], [4.541, 2.48, 7.148], [5.128, 10.182, 6.178], [2.72, 9.006, 11.698], [0.035, 0.906, 15.28], [8.783, 5.672, 15.568], [6.142, 0.089, 13.539], [6.662, 4.777, 10.186], [5.301, 9.788, 11.422], [4.663, 4.188, 14.555], [2.538, 4.175, 10.014], [1.827, 5.661, 12.278], [2.347, 10.496, 7.449], [5.426, 3.936, 10.854], [4.578, 6.407, 7.928], [9.476, 3.509, 10.217], [10.467, 4.594, 10.975], [6.79, 6.12, 11.058], [9.811, 2.147, 11.036], [7.896, 7.128, 8.096], [5.435, 1.147, 6.86], [3.135, 2.264, 6.352], [9.962, 4.317, 7.14], [0.987, 0.439, 12.046], [4.354, 2.448, 8.755], [2.32, 7.533, 7.838], [6.473, 6.124, 6.17], [8.878, 5.3, 6.417], [1.109, 0.936, 5.333], [4.147, 8.341, 9.616], [0.96, 6.769, 8.314], [9.624, 3.639, 8.587], [4.681, 8.892, 7.063], [5.628, 5.337, 7.32], [1.805, 1.862, 9.265], [3.78, 10.468, 5.254], [0.119, 8.488, 11.632], [3.137, 4.523, 15.002], [1.12, 9.875, 9.673], [5.75, 5.638, 21.735], [7.005, 2.136, 23.317], [7.484, 0.632, 17.154], [5.963, 2.138, 19.538], [8.473, 5.64, 21.922], [5.751, 2.136, 21.735], [5.713, 0.387, 23.692], [3.102, 7.315, 18.001], [5.711, 7.393, 23.691], [10.012, 0.418, 20.071], [10.459, 2.843, 17.95], [4.498, 7.384, 20.139], [0.458, 3.888, 23.683], [9.589, 7.388, 22.21], [5.633, 3.636, 15.725], [9.762, 7.501, 20.028], [10.076, 8.87, 17.842], [0.738, 9.261, 19.488], [0.719, 8.262, 16.089], [7.007, 9.135, 23.317], [2.859, 2.698, 18.285], [3.225, 2.139, 21.931], [5.753, 9.133, 21.733], [9.588, 3.888, 22.209], [0.459, 0.388, 23.684], [4.448, 5.832, 17.961], [8.475, 9.137, 21.923], [1.9, 3.987, 19.962], [7.818, 1.743, 19.026], [4.337, 7.391, 22.221], [5.52, 1.345, 17.775], [8.154, 7.386, 23.74], [2.9, 3.888, 23.743], [6.801, 4.078, 19.274], [5.712, 3.89, 23.692], [4.862, 0.362, 20.053], [8.152, 3.888, 23.735], [1.75, 9.137, 23.317], [9.777, 3.791, 20.151], [0.458, 7.388, 23.684], [4.497, 8.933, 18.054], [5.206, 5.619, 14.0], [5.553, 5.667, 19.53], [1.969, 0.462, 19.531], [0.695, 2.059, 19.653], [0.501, 5.632, 21.727], [6.074, 1.496, 11.708], [1.751, 5.636, 23.315], [7.006, 5.638, 23.316], [1.792, 7.433, 19.651], [0.524, 9.855, 15.018], [7.616, 2.794, 16.706], [9.588, 0.389, 22.211], [3.223, 9.141, 21.931], [2.899, 0.389, 23.746], [3.223, 5.64, 21.929], [0.498, 2.136, 21.729], [8.154, 0.387, 23.738], [4.339, 0.389, 22.222], [9.242, 0.762, 16.251], [8.65, 3.662, 18.398], [8.622, 7.583, 18.29], [5.763, 8.974, 19.547], [4.339, 3.89, 22.22], [6.564, 10.102, 15.759], [6.528, 6.799, 12.984], [6.895, 7.121, 19.271], [0.5, 9.133, 21.729], [8.471, 2.137, 21.923], [1.752, 2.138, 23.315], [2.897, 7.388, 23.744], [0.58, 5.712, 19.55], [4.312, 3.74, 19.958], [8.892, 10.467, 12.112], [7.486, 5.066, 16.427], [1.395, 3.835, 16.429], [6.267, 8.308, 14.222], [0.8, 7.153, 14.334], [3.041, 3.52, 19.353], [5.846, 0.246, 12.24], [6.873, 3.812, 16.23], [3.006, 6.624, 13.983], [10.115, 6.343, 12.867], [7.425, 9.448, 18.424], [1.936, 9.168, 17.671], [6.326, 9.629, 14.522], [3.438, 0.408, 17.922], [8.215, 5.826, 14.023], [1.561, 5.737, 17.781], [2.702, 7.506, 15.982], [10.069, 4.714, 15.523], [9.135, 7.148, 16.243]]}, "structure_after_r2SCAN": {"cell_angstrom": [10.5, 10.5, 29.0], "elements": "O O Si O O O O O O O Si O O O Si Si O O Si Si O O Si Si O O Si O Si Si O Si Si Si Si Si O Si Si O Si O Si O O O O O Si O O O O O O Si O O O O O O O Si O O Si O O O O O O Hf Hf Hf O O O Hf O O O O O Hf O O O Hf Hf Hf O O O Hf O O O O O Hf O O O O O O O Hf O O O O Hf O Hf O O Hf Hf O O O Hf O O O O O Hf O Hf Hf Hf Hf O Hf O O O Hf O Hf O O O Dy O O B B B Dy Dy O O B Dy O O O O O", "tags": "10100010110100101111011010000011100011111111101011110000100000100001011122112221211122111112122221211212212122121111121221112222222111121112222111111111111111111111", "positions_angstrom": [[8.552, 8.879, 10.108], [10.096, 2.97, 6.178], [1.353, 9.671, 11.239], [10.276, 7.886, 8.301], [8.275, 9.634, 7.658], [0.673, 5.413, 7.42], [8.019, 4.093, 10.594], [6.567, 9.819, 5.513], [1.205, 6.413, 9.86], [10.055, 1.723, 13.751], [7.968, 6.648, 6.527], [9.302, 5.74, 18.102], [10.433, 0.871, 7.722], [6.603, 4.826, 8.519], [9.147, 8.87, 11.609], [10.237, 1.318, 6.168], [4.818, 3.151, 13.285], [1.437, 1.726, 15.719], [9.974, 1.122, 12.257], [1.561, 5.117, 10.74], [8.426, 7.992, 5.671], [3.583, 2.215, 11.214], [5.03, 2.761, 11.746], [3.906, 7.888, 8.077], [4.544, 7.46, 12.15], [9.047, 0.356, 5.543], [1.273, 0.52, 8.554], [5.052, 3.951, 6.697], [8.095, 9.594, 6.045], [8.754, 8.41, 8.61], [8.551, 7.628, 12.4], [4.27, 8.691, 11.16], [3.093, 2.679, 9.757], [2.573, 0.771, 6.014], [4.541, 2.48, 7.148], [5.128, 10.182, 6.178], [2.822, 9.24, 11.688], [0.12, 0.958, 15.155], [8.703, 5.723, 15.352], [6.024, 0.247, 13.434], [6.662, 4.873, 10.156], [5.434, 9.808, 11.288], [4.659, 4.284, 14.424], [2.579, 4.215, 9.888], [1.883, 5.581, 12.226], [2.347, 10.496, 7.449], [5.446, 4.024, 10.834], [4.578, 6.407, 7.928], [9.448, 3.499, 10.208], [10.557, 4.445, 10.982], [6.69, 6.295, 10.879], [9.593, 2.08, 10.982], [7.896, 7.128, 8.096], [5.435, 1.147, 6.86], [3.135, 2.264, 6.352], [9.962, 4.317, 7.14], [0.965, 0.557, 11.943], [4.354, 2.448, 8.755], [2.32, 7.533, 7.838], [6.473, 6.124, 6.17], [8.878, 5.3, 6.417], [1.109, 0.936, 5.333], [4.124, 8.382, 9.589], [0.96, 6.769, 8.314], [9.624, 3.639, 8.587], [4.681, 8.892, 7.063], [5.628, 5.337, 7.32], [1.792, 1.872, 9.261], [3.78, 10.468, 5.254], [0.254, 8.53, 11.611], [3.122, 4.608, 14.812], [1.166, 9.864, 9.643], [5.683, 5.774, 21.387], [6.938, 2.272, 22.969], [7.548, 0.723, 16.948], [5.87, 2.264, 19.198], [8.406, 5.776, 21.574], [5.684, 2.272, 21.387], [5.646, 0.523, 23.344], [3.109, 7.49, 17.749], [5.644, 7.528, 23.343], [9.952, 0.554, 19.702], [10.404, 3.034, 17.6], [4.414, 7.537, 19.766], [0.391, 4.024, 23.335], [9.522, 7.524, 21.862], [5.581, 3.783, 15.648], [9.695, 7.639, 19.704], [10.043, 8.942, 17.514], [0.688, 9.408, 19.152], [0.732, 8.319, 15.828], [6.94, 9.27, 22.969], [2.839, 2.909, 17.882], [3.158, 2.275, 21.583], [5.686, 9.269, 21.385], [9.521, 4.024, 21.861], [0.392, 0.523, 23.336], [4.379, 5.949, 17.633], [8.408, 9.273, 21.575], [1.845, 4.132, 19.599], [7.753, 1.902, 18.763], [4.27, 7.527, 21.873], [5.5, 1.416, 17.452], [8.088, 7.522, 23.392], [2.833, 4.024, 23.395], [6.715, 4.209, 18.914], [5.645, 4.026, 23.344], [4.787, 0.5, 19.728], [8.085, 4.024, 23.387], [1.683, 9.273, 22.969], [9.709, 3.909, 19.812], [0.391, 7.524, 23.336], [4.453, 9.123, 17.694], [5.202, 5.696, 13.849], [5.49, 5.795, 19.192], [1.91, 0.647, 19.139], [0.611, 2.194, 19.308], [0.434, 5.768, 21.379], [6.081, 1.561, 11.532], [1.684, 5.772, 22.967], [6.94, 5.774, 22.968], [1.734, 7.573, 19.348], [0.545, 9.924, 14.767], [7.638, 2.796, 16.354], [9.521, 0.525, 21.863], [3.156, 9.276, 21.583], [2.832, 0.525, 23.398], [3.157, 5.776, 21.581], [0.431, 2.272, 21.381], [8.087, 0.523, 23.39], [4.272, 0.525, 21.874], [9.368, 0.831, 16.168], [8.576, 3.814, 18.103], [8.561, 7.704, 17.991], [5.687, 9.138, 19.207], [4.272, 4.026, 21.872], [6.751, 10.129, 15.541], [6.553, 6.85, 12.827], [6.801, 7.244, 18.887], [0.433, 9.269, 21.381], [8.404, 2.273, 21.575], [1.685, 2.274, 22.967], [2.83, 7.524, 23.396], [0.539, 5.864, 19.216], [4.246, 3.867, 19.616], [8.927, 10.356, 12.214], [7.543, 5.05, 16.324], [1.41, 3.95, 16.179], [6.391, 8.44, 13.933], [0.851, 7.211, 14.12], [2.991, 3.682, 18.99], [5.86, 0.327, 12.097], [6.862, 3.833, 16.026], [3.045, 6.722, 13.793], [10.149, 6.048, 12.926], [7.419, 9.579, 18.222], [1.895, 9.295, 17.384], [6.396, 9.739, 14.314], [3.319, 0.595, 17.463], [8.016, 5.728, 13.871], [1.488, 5.912, 17.426], [2.748, 7.674, 15.725], [10.079, 4.904, 15.05], [9.029, 7.213, 15.941]]}, "notes_on_the_results": {"known_limit": "Where our DFT code holds a lanthanide's 4f shell in the core, it uses pslibrary's PAW files with an added f projector. That projector was set by agreement with VASP, so a repeat in VASP isn't wholly independent. "}, "run_times": ["melt and quench of 2 cells with the learned potential PET-MAD, 64 runs (164 atoms): 2,063 to 5,415 s each on 4 vCPUs (AMD EPYC, Intel Xeon).", "r²SCAN relaxation in our DFT code, 128 runs (164 atoms): 121 to 945 s each on 16 vCPUs (AMD EPYC, Intel Xeon).", "HSE06 single point in our DFT code, 4 runs (164 atoms): 488 to 1,310 s each on 16 vCPUs (AMD EPYC, Intel Xeon)."]}